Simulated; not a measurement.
{"formula": "Ca2PtRuO6", "space_group": "C2/m", "property": "magnetic ground state among collinear orders", "method": {"name": "r²SCAN", "program": "dft", "known_error": "On oxides and halides that come out as metals without a U in our tests, it told rightly whether a magnet has a net moment or is an antiferromagnet in 25 of 44, and gave moments to 32 of 38 that have no magnetic order. Its competing phases and elements may have used any of our builds. Put on one zero, their energies agreed within 0.13 meV per atom in nine of ten, but about one magnetic run in fifty ended in another state."}, "notes": ["The moments are spins alone, and a site's is that within a sphere whose radius is about 0.4 of its atom's shortest bond. That holds only a third to three quarters of a 4d or 5d ion's spin.", "A label such as O1 counts that element's sites, in the structure's order.", "The values with spin–orbit coupling rest on a further run, with no atom moved and the spins started along c. All the others leave it out.", "The ground state's two gaps alone don't show whether spin–orbit coupling has inverted the bands.", "Without a U, r²SCAN can turn an insulating oxide or halide with moments into a metal.", "The magnetic orders were compared without spin–orbit coupling, which is strong on Ru, and can change which is lowest.", "r²SCAN can give a metal moments that are too large, or that the real one lacks, and can choose the wrong order."], "caution": "Some of these results are doubtful; see the notes after them.", "values": {"magnetic_order": "antiferromagnetic", "kind_of_order_is_decided_in_this_method": true, "net_moment_μB_per_formula_unit": 0.0, "site_moments_μB": {"Ru": [1.13, -1.13], "O1": [0.1, -0.1], "O2": [0.08, -0.08]}, "with_spin_orbit": {"sizes_of_spin_moments_μB": {"Ru": 1.12}}, "without_it_on_the_same_k_points": {"sizes_of_spin_moments_μB": {"Ru": 1.13}}, "list_of_orders": [{"order": "the ground state's order (spins opposed in 2/3 of the Ru–Ru pairs at 5.45 Å, none at 5.50 Å and all at 5.52 Å)", "energy_meV_per_magnetic_atom": -3.0}, {"order": "spins opposed in 2/3 of the Ru–Ru pairs at 5.45 Å, half at 5.50 Å and none at 5.52 Å", "energy_meV_per_magnetic_atom": -2.7}, {"order": "spins opposed in none of the Ru–Ru pairs at 5.45 Å, all at 5.50 Å and all at 5.52 Å", "energy_meV_per_magnetic_atom": -2.3}, {"order": "parallel spins", "energy_meV_per_magnetic_atom": 0}]}, "structure": {"cell": {"a": 9.47, "b": 5.449, "c": 5.511, "beta": 125.07}, "sites": [["Ca", "4i", 0.251, 0, 0.7314], ["Pt", "2a", 0, 0, 0], ["Ru", "2d", 0, 0.5, 0.5], ["O", "4i", 0.2538, 0, 0.1445], ["O", "8j", 0.0646, 0.249, 0.3203]], "relaxed_in": "r²SCAN", "starting_structure": "a calculated one from the Alexandria database"}, "ground_state": {"method": "r²SCAN", "program": "dft", "energy_above_hull_meV_per_atom": 70}, "notes_on_the_results": {"notes": ["By their coarse meshes of k-points, the list's energies can be several meV off.", "Spins are opposed in 2/3 of the Ru–Ru pairs at 5.46 Å and in 1/3 at 5.50 Å.", "This is the lowest state found from ten collinear starts. The list's distances and energies, per Ru, are from rougher runs with fewer k-points, on the structure relaxed from parallel spins. With the two compared states relaxed and with the full k-points, this state lies 4.1 meV per Ru below parallel spins. The list leaves out further states, from +1.0 up."]}}